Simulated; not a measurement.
{"formula": "Ti4Ta2C5", "space_group": "C2/m", "property": "relaxed structure and formation energy", "method": {"name": "r²SCAN", "program": "dft", "known_error": "On alloys and other crystals with few anions or none in our tests, it missed measured formation enthalpies by 0.05 eV per atom and volumes by 1.5% on average. Its competing phases and elements may have used any of our builds. Put on one zero, their energies agreed within 0.13 meV per atom in nine of ten, but about one magnetic run in fifty ended in another state."}, "notes": ["A learned potential took the relaxation's first steps, and DFT finished it. No distortion of lower symmetry was looked for, except any that an order of spins or orbitals brings, so the crystal may be unstable against one.", "The values with spin–orbit coupling rest on a further run, with no atom moved. All the others leave it out.", "The hull is built from a list of measured and predicted phases of these elements, in the same method. Most of those were relaxed by a learned potential and then loosely by DFT, which in a few left the potential's cell as it was.", "In our tests the cohesive energies of 22 transition metals missed by 0.4 eV per atom on average, and a compound carries its elements' errors in proportion.", "The states at the Fermi level are averaged over about 0.1 eV.", "A label such as C1 counts that element's sites, in the structure's order.", "The formation energy is relative to ω-Ti (lower in r²SCAN than its usual form), bcc Ta and graphite.", "Our list of phases has no other structure of this formula, so none was compared."], "structure": {"cell": {"a": 5.374, "b": 9.313, "c": 5.345, "beta": 109.67}, "sites": [["Ti", "8j", 0.239, 0.1778, 0.247], ["Ta", "4i", 0.236, 0, 0.7651], ["C", "2a", 0, 0, 0], ["C", "4g", 0, 0.3323, 0], ["C", "4h", 0, 0.1684, 0.5]], "relaxed_in": "r²SCAN", "before_relaxation": {"source": "a calculated one, made by putting other elements into a structure from the Materials Project or the Crystallography Open Database and relaxing it with the learned potential PET-OMat", "space_group": "C2/m", "cell": {"a": 5.375, "b": 9.347, "c": 5.361, "beta": 109.75}, "sites": [["Ti", "8j", 0.241, 0.1776, 0.2473], ["Ta", "4i", 0.2362, 0, 0.7647], ["C", "2a", 0, 0, 0], ["C", "4g", 0, 0.3317, 0], ["C", "4h", 0, 0.1685, 0.5]]}}, "values": {"formation_energy_eV_per_atom": -0.961, "energy_above_hull_meV_per_atom": 0, "cohesive_energy_eV_per_atom": 7.57, "band_gap_eV": 0.0, "states_at_fermi_level_per_eV_per_atom": 0.32, "unenhanced_sommerfeld_coefficient_mJ_per_K2_per_mol_of_atoms": 0.75, "density_g_per_cm3": 8.09, "volume_Å3_per_atom": 11.45, "magnetic_order": "none", "formation_energy_with_spin_orbit_eV_per_atom": -0.959, "band_gap_with_spin_orbit_eV": 0.0, "states_at_fermi_level_with_spin_orbit_per_eV_per_atom": 0.32, "dimensions_of_bonding": 3, "is_polar": false, "nearest_neighbours_Å": {"Ta–C": 2.06, "Ti–C": 2.08}, "neighbours": {"Ti": "5 C at 2.08 to 2.23 Å, 7 Ti at 2.99 to 3.31 Å and 5 Ta at 3.01 to 3.29 Å", "Ta": "5 C (1 at 2.06, 2 at 2.20 and 2 at 2.21 Å), 10 Ti at 3.01 to 3.29 Å and 2 Ta at 3.09 and 3.10 Å", "C1": "2 Ta at 2.06 Å and 4 Ti at 2.23 Å", "C2": "4 Ti (2 at 2.08 and 2 at 2.23 Å) and 2 Ta at 2.20 Å", "C3": "4 Ti (2 at 2.14 and 2 at 2.16 Å) and 2 Ta at 2.21 Å"}, "lowest_mixture_of_other_formulas": [{"formula": "Ti3Ta3C5", "space_group": "Cm", "share_of_atoms": 0.667, "formation_energy_eV_per_atom": -0.912, "structure_is_from": "our own calculations"}, {"formula": "Ti6C5", "space_group": "C2/m", "share_of_atoms": 0.333, "formation_energy_eV_per_atom": -0.984, "structure_is_from": "Alexandria"}], "energy_above_that_mixture_meV_per_atom": -25}, "notes_on_the_results": {"notes": ["Through its 5 C, Ti shares edges with 5 Ti and 3 Ta, and corners with 5 Ti (Ti–C–Ti 96 to 180°) and 4 Ta. Through its 5 C, Ta shares edges with 6 Ti and 2 Ta, and corners with 8 Ti and 1 Ta (Ta–C–Ta 180°).", "No lower state came from starting with parallel spins."]}, "run_times": {"relaxation_and_ground_state": ["The learned potential PET-MAD, first guess at the structure, which DFT may not use (11 atoms): 9 s on 4 vCPUs (AMD EPYC).", "r²SCAN single point, 5 runs (11 atoms): from 8 s (294 k-points, light settings) to 25 s (294 k-points, spin-polarised, light settings) on 4 vCPUs, summing to 78 s.", "r²SCAN relaxation (11 atoms, 288 k-points, 6 steps): 21 s on 4 vCPUs (Intel Xeon 6975P-C).", "r²SCAN single point with band energies (11 atoms, 360 k-points, bands at 476 k-points): 35 s on 4 vCPUs (Intel Xeon 6975P-C).", "r²SCAN single point with density of states (11 atoms, 180 k-points, 1,440-point k-mesh for the density of states): 14 s on 4 vCPUs (AMD EPYC 9R45).", "r²SCAN+SOC single point with density of states (11 atoms, 180 k-points, 1,440-point k-mesh for the density of states): 68 s on 16 vCPUs (Intel Xeon).", "Together these used 29 vCPU-minutes."]}}